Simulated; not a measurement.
{"film": "Ni", "face": "Ni(111)", "precursor": "Ni(EtCp)2", "co_reactants": ["HI", "H2"], "abbreviations": {"EtCpH": "1-ethylcyclopentadiene, C7H10", "EtCp": "ethylcyclopentadienyl, C7H9"}, "about": "A calculated cycle of thermal atomic layer deposition (ALD), in growth on one face of the film itself, so it says nothing of nucleation on another material. Its values are calculated, and use a measurement only where they say so. The precursor and the process may never have been tried, and volatility wasn't calculated. * marks an adsorbed species, (g) a gas and (s) a solid. Formulas show which atoms are joined, and no multiple bonds.", "caveat": "In rev-vdW-DF2's tests of this slab with Cl, CO and an adatom, a finer k-mesh than the energies' moved an energy of adsorption by up to 0.01 eV (0.8%), a wider cell (where the site was the same) by 0.007 eV (0.4%), and more held layers by 0.01 eV (0.6%), where the percentages are of those energies' mean size. r²SCAN+rVV10 makes the clean slab a stronger magnet than rev-vdW-DF2 does (0.81 μB an atom against 0.65), and can stand apart on it: counted from CH₄ and H₂, it puts a C atom 0.48 eV higher, against at most 0.13 on the pure metals without spin.", "series": ["Thermal ALD on Ni(111) with HI and then H2, in which the metal's precursor changes", "Thermal ALD on Ni(111) from Ni(EtCp)2, in which the co-reactant changes", "Thermal ALD from Ni(EtCp)2 and HI and then H2, in which the film or its face changes"], "conditions": "Ni(EtCp)2 at 10 Pa for 2 s, then HI at 100 Pa for 10 s, then H2 at 100 Pa for 10 s, each followed by 5 s in vacuum.", "method": {"slab": "The slab was cut from the crystal at rev-vdW-DF2's lattice (a = 3.497 Å), and is 6.1 Å thick, with its lowest 50% of atoms held. It's a magnet in rev-vdW-DF2, with up to 0.7 μB on an atom, and the learned potentials that proposed its structures take no spin.", "dft": "Plane-wave PAW DFT in our DFT code. Each adsorbed fragment and each step was calculated alone on a slab about 11 to 14 Å wide. Learned potentials proposed poses and paths, and rev-vdW-DF2 gave the structures and the adsorbates' harmonic vibrations. r²SCAN+rVV10, optB88-vdW and RPBE are single points on those. optB88-vdW is close kin to rev-vdW-DF2, so their agreement shows little. RPBE has no dispersion, and can leave a molecule unbound on those structures, which acts as a false barrier to its landing, so its kinetics means little for bulky precursors.", "network": "The steps were listed by rule: the loss of each ligand, the scissions of small fragments, chosen transfers of H and of ligands, and the ways to volatile products. A step outside that list may be faster. A metal complex or silane that any of our cycles doses is taken only in the pose in which it lands, even where a step makes it on the face. Some have a form that is lower by 0.2 to about 2 eV, so such a step can be far too slow. A larger ligand breaks down only by the one or two routes that a rough search with the learned potential PET-MAD found easiest, and takes H in one order. That choice matters: for one Ru precursor, adding other cycles' carbon fragments cut the growth 7 to 600 times, and the precursor's own deposition thousands of times.", "rates": "Harmonic transition-state theory, on the adsorbates' own modes less a saddle's lowest, with those under 50 cm⁻¹ raised to that, and ideal gases with their full entropy. There's no tunnelling, and equivalent paths count once. Diffusion and a molecule's landing in its adsorbed state are assumed to have no barrier. An atom joins or leaves a solid, with no barrier, as a bare adatom. On a flat face a lone one usually lies well above the solid, so the last ligand may leave more easily at a real step or island. A metal atom can also do so with one of the face's O, as at a kink, and in a further run with one halogen. Either can give etching, which may or may not be real. Where DFT's layers of a compound film's own elements, or of Al or Zn, gather into islands, atoms also pass straight between those and the solids, which can speed etching as well as growth, though a step's values are a lone adatom's. Other atoms first have to leave theirs.", "simulation": "Our own mean-field rate equations, with 15 sites a nm² and nothing fitted to measurements, ran from the clean face for up to 100 cycles. Residues can go on building up for thousands, so even a growth that isn't marked as still changing may later fall, or stop. By-products never return, one with a metal, Si or B but no C or H leaves no faster than its vapour pressure in that functional allows (where it isn't also a reactant, and the calculated solids and 100 Pa of O2 can make it up; RPBE's is often many powers of ten above the others', and can give false etching), and the face keeps its structure. In a cycle, residues stay on top and block the face, and a solid that their chemical potentials favour is only noted. The precursor was also run by itself, on the steps that all its cycles on this face share, and once more with its metal's carbides, nitrides, oxides and phosphides free to grow and one atomic layer of the film within reach. Any carbon of its own can also become graphite, with no barrier, in a third such run, and in no other. In those three its own O, and its N except on a nitride, are crowded as its other fragments are. No other solid has a surface of its own, so the model can miss the growth of an oxide that ends a real window. The cycles ended sooner only where they repeated exactly, or were very slow to integrate. Any others are marked as still changing if their deposit varied by over 5% plus 0.005 atoms a nm² in the last 30, unless they swing. A swing's mean can depend on the time steps. Bare foreign adatoms that are under 1e-20 a site name no solid, unless the face also holds islands of them, or bare carbon chains.", "crowding": "A fragment's binding weakens as in DFT's layers of it, or of one with the same two or more atoms other than H, and steeply beyond the densest, which a small cell can make too sharp for a large ligand. Any other, and NH3, is raised by the layer's spreading pressure times its van der Waals footprint, and if it's volatile by at most its binding. Any attraction in DFT's layers is left out, unless single atoms gather into islands. A gas with a calculated vapour pressure counts as volatile above 1e-4 Pa, a sharp switch that can itself start or stop the growth. Only this cycle's own layers lend their curves, so another cycle on this face may crowd the same fragment differently. A molecule that may lie on top of the layer takes almost no room, so one that evaporates slowly can pile up past a layer. A metal complex's saddle is raised as its reactants are, and any other by the mean of its two sides. There are no hydrogen bonds between unlike species, so NH3 and H2O are hindered too much. In 5678 of our rev-vdW-DF2 calculations of a fragment or a saddle in a layer of another, made after this rule was chosen, the mean rise was 0.52 eV, and 0.80 eV by this rule, whose mean error was 0.50 eV (77% of the rises' mean size). 40% of those layers were of O, CO, Cl or F, and 75% on pure metals. A full layer can jam, since a step's products need their whole size in it, which can give a false lack of growth. Growth can be very sensitive to those sizes: making one residue 7% smaller cut one cycle's a hundredfold, and giving fragments that differ only in H their own sizes, in place of one, moved some onsets by over 200 K, in several functionals alike. The model also assumes that H crowds only H, that bare metal atoms crowd only each other, that a co-reactant's own O, N, halogen, Si, B, Al or Zn species crowd only each other (but for O beside a halide or oxide precursor), and that all the rest crowd each other. In DFT's layers those groups do crowd each other. The assumption stands in for a real layer's defects and for reactions on top of it, so the groups' amounts can add up to more than a real face holds. One further run has a single group. Where a layer was calculated in two cells, and its lone fragment binds more strongly in the wider one than in the narrower, that gain is left out, as is any smaller repulsion."}, "checks_against_measurements": ["This model missed our pass mark against published processes (70% of each outcome right, and temperatures within 50 K, better than guessing their median and 75% in order). So did an earlier version, whose cases guided its changes. It ran at its own doses, on flat faces, and is fitted to no case, but wasn't built blind to any. Growth counted, self-limited or not, at any temperature that the paper tried, unless one foreign solid stayed favoured. The figures are rev-vdW-DF2's. Its new cases are too few for a pass. Of 6 processes that grew the metal, it grew it in 3, but all of those are just old cases with one more dose. In 6 that grew an oxide or a nitride, it grew no metal, but nothing else either. For 7 precursors, its temperatures of decomposition were a mean 219 K from the published ones (42% of the absolute temperature; +162 K with its sign), or 120 K (23%; +40 K) if their carbon can become graphite, against 85 K for guessing their median. Many of the published ones are only upper bounds, and one is disputed. On the old cases, which are no test of the changes, it grew the metal in 19 of the 24 that did (RPBE in 4, and rev-vdW-DF2 in 2 if every adsorbate crowds every other), and wrongly in 3 of the 11 that didn't. It was off by 78 K (16%; +58 K) in 18 lowest reported temperatures of growth, against 47 K for guessing, and by 267 K (50%; +255 K) in 8 of decomposition, or 126 K (24%; +37 K) with graphite, against 86 K. Temperatures outside 50 to 650 °C count as those ends, and without graphite 9 of the 15 precursors didn't decompose below 650 °C. Most of the processes that grew the metal burn the ligands of Ru, Rh or Ir, and none confirms the model's growth from a chloride, or of a silicide or an aluminide.", "The model also missed our pass mark on published processes for Co, Cu, Ni, Pt, W and four nitrides, with no silicide or aluminide among them. They were listed beforehand, but the model was then changed after runs on closely related cycles, and a few weren't calculated. In rev-vdW-DF2 it grew the metal in 13 of 15 that did (7 if every adsorbate crowds every other, and 4 in RPBE), though two of those were only a Cu precursor's own decomposition. The count stayed at 13 until more of nitrogen's steps were added, which made it 14, but that came after these results had been seen, so the gain is no test. It grew the metal in just 2 of 12 more that had been set aside as poorer tests. It grew a conducting nitride in 2 of 10 that did, and only from 450 °C. Of 28 that gave an oxide, another nitride or nothing, it wrongly grew the conductor in 11 (4 with that crowding), and nothing in 14. With O₂ or O₃ as the only co-reactant, all 12 processes of Co, Cu, Ni and W really gave oxides, but it gave the metal in 7. It was off by a mean 122 K (23% of the absolute temperature; +89 K with its sign) in 11 lowest reported temperatures of growth, most of all on the nitrides, against 79 K for guessing their median. In 11 temperatures of decomposition, many only bounds and none on Cu or Ni, it was off by 264 K (51%; +264 K), or 135 K (26%; +84 K) with graphite, against 66 K. Those figures count as 650 °C the 2 that didn't grow below that, and the 7 that didn't decompose (1 with graphite).", "Against the tabulated enthalpies of 26 whole reactions of 12 precursors (halides, carbonyls and RuO₄), for each molecule of precursor, the mean absolute error was 1.57 eV (47% of the mean size) in rev-vdW-DF2, 1.59 (47%) in r²SCAN+rVV10, 1.94 (57%) in optB88-vdW and 1.76 (52%) in RPBE. Every one was too far uphill in every method, so the methods' spread doesn't show this error. VASP repeated three of them in all but RPBE, and was a further 0.05 to 0.36 eV uphill (2% to 13% of the error). In rev-vdW-DF2, 93 differences between them of over 0.3 eV (5.1 on average) were 15% off, and 95% had the right sign. So rev-vdW-DF2 missed our pass mark (0.5 eV and 15%). For 3 that burn two precursors' ligands, the mean absolute error was 5.53 eV (8.9% of the mean size) in rev-vdW-DF2, 4.46 (7.1%) in r²SCAN+rVV10, 5.67 (9.1%) in optB88-vdW and 4.88 (7.8%) in RPBE. So rev-vdW-DF2 missed our pass mark (the same).", "Against 15 barriers of small molecules on Ru, Rh, Ir and NiAl, derived from measurements (three are those of functionals that match molecular beams, one of them RPBE), the mean absolute error was 0.41 eV (46% of the mean size) in rev-vdW-DF2, 0.50 (55%) in r²SCAN+rVV10, 0.35 (39%) in optB88-vdW and 0.16 (18%) in RPBE. On average rev-vdW-DF2 put the 7 from the gas 0.56 eV (77%) too low, the 5 splittings on the surface 0.29 eV (31%) too low and the 3 recombinations 0.28 eV (22%) too high. In rev-vdW-DF2, 29 differences between them of over 0.2 eV (0.87 on average) were 58% off, and 86% had the right sign. So rev-vdW-DF2 missed our pass mark (0.2 eV and 25%, with differences under 50% off and 85% right in sign). RPBE met it. Trends between faces are barely tested. No measured case had a halogen, a precursor or a large ligand, or was on Mo or a silicide.", "Against 9 binding energies of H, O and small molecules on Ru, Rh and Ir, derived from measurements, the mean absolute error was 0.33 eV (29% of the mean size) in rev-vdW-DF2, 0.49 (43%) in r²SCAN+rVV10, 0.33 (29%) in optB88-vdW and 0.29 (25%) in RPBE. In rev-vdW-DF2, all of them were too strong. RPBE's error is mostly that of NH₃ and two alkanes, which it binds too weakly or not at all. In rev-vdW-DF2, 7 differences between them of over 0.2 eV (0.61 on average) were 25% off, and 100% had the right sign. So rev-vdW-DF2 missed our pass mark (0.2 eV and 25%, with differences under 50% off and 85% right in sign). Trends between faces are barely tested. No measured case had a halogen, a precursor or a large ligand, or was on Mo or a compound."], "this_network": {"fragments": 53, "steps": {"with a saddle": 62, "with an estimated top": 3, "dropped, since a fragment of theirs falls apart by itself": 2}, "layers": 8}, "how_steps_are_given": "Each functional's list is the reaction energy and the barrier (electronic, in eV), and log10 of the rate constant per second at 200, 300 and 400 °C. All are for the bare face, and count from reactants that lie apart, so crowding changes them. A rate is the constant times each reactant's coverage, and a landing's is for one site at its dose's pressure. The bonds and the prefactor are rev-vdW-DF2's, and the prefactor goes with the electronic barrier at 300 °C. The lists of fastest steps rank only scissions, chosen transfers and desorption, and not additions or most other reverse steps, which may be faster.", "cycle": {"simulation": "rev-vdW-DF2's at 400 °C", "outcome": "etching, with solid C favoured", "route": "A closed route for one unit of film, which doesn't run at any useful rate. It's pieced together from the commonest steps in any of that simulation's cycles, with a preference for taking up a co-reactant and for ordinary by-products. On balance this route takes up no HI.", "net": {"reaction": "Ni(EtCp)2(g) + 5 H2(g) → Ni(s) + 7 C2H4(g)", "electronic energy, and free energy at 200, 300 and 400 °C with each gas at 1 bar, in eV": {"rev-vdW-DF2": [1.36, 0.29, -0.04, -0.34], "r²SCAN+rVV10": [1.69, 0.62, 0.29, -0.01], "optB88-vdW": [1.15, 0.08, -0.25, -0.55], "RPBE": [-0.03, -1.1, -1.43, -1.73]}, "agreement": "The functionals disagree on the sign at 300 °C, where they differ by up to 1.72 eV, or 342% of its mean size.", "by_other_methods": {"about": "Enthalpy at 298 K, partly from measurement. The gases and the solid's free atoms are in each method, in Gaussians, with rev-vdW-DF2's vibrations. The atoms condense by their elements' measured enthalpies of sublimation (CRC Handbook, 2000), and a compound forms from its elements in rev-vdW-DF2. It has no spin–orbit coupling, whose lowering of a heavy atom would put deposition further downhill. No rate or simulation uses it. Against the tabulated enthalpies of 12 reductions of gaseous halides and oxides by H₂, the mean absolute error was 0.46 eV (20% of the mean size) in ωB97M-V, 0.55 (23%) in ωB97M(2) and 0.35 (15%) in CCSD(T). So ωB97M-V missed our pass mark (0.5 eV and 15%). On the 26 reactions by which the slabs' methods were checked, the mean absolute error was 0.72 eV (21% of the mean size) in ωB97M-V, 0.85 (25%) in ωB97M(2) and 0.32 (9.4%) in CCSD(T). On the 3 that burn ligands, the mean absolute error was 1.68 eV (2.7% of the mean size) in ωB97M-V, 1.68 (2.7%) in ωB97M(2) and 0.32 (2.1%) in CCSD(T) (on the 1 that gave a value). No scored case had Rh or Ir. The double hybrid ωB97M(2) can break down on Ni and Co complexes: it gives 4.0 eV for Ni(CO)4 → Ni + 4 CO, over twice CCSD(T)'s 1.9. No scored case had Co.", "enthalpy_at_25_°C_eV": {"ωB97M-V": 1.41, "ωB97M(2)": 2.5}}}, "doses": [{"dose": "Ni(EtCp)2", "sum": "Ni(EtCp)2(g) → Ni(s) + 14/5 CCHCHCHC* + 24/5 H2(g)", "steps": [{"step": "Ni(EtCp)2(g) → Ni(EtCp)2*", "rev-vdW-DF2": [-2.01, 0.0, 3.7, 3.7, 3.6], "r²SCAN+rVV10": [-1.93, 0.0, 3.7, 3.7, 3.6], "optB88-vdW": [-2.01, 0.0, 3.7, 3.7, 3.6], "RPBE": [0.13, 0.13, -4.0, -3.6, -3.4]}, {"step": "Ni(EtCp)2* → Ni(cyclo[C(CHCH3)CHCHCHCH])(EtCp)* + H*", "rev-vdW-DF2": [-1.76, 0.45, 9.6, 10.2, 10.7], "r²SCAN+rVV10": [-1.85, 0.47, 9.5, 10.1, 10.6], "optB88-vdW": [-1.5, 0.59, 8.2, 9.1, 9.7], "RPBE": [-0.08, 0.79, 6.1, 7.3, 8.2], "bonds_at_the_saddle": "C–H 1.46 Å", "log10_prefactor": 14.2}, {"step": "Ni(cyclo[C(CHCH3)CHCHCHCH])(EtCp)* → Ni(EtCp)* + cyclo[C(CHCH3)CHCHCHCH]*", "rev-vdW-DF2": [-0.31, 8.8, 9.6, 10.2], "r²SCAN+rVV10": [-0.16, 0.47, 7.8, 8.8, 9.5], "optB88-vdW": [-0.51, 0.21, 10.7, 11.1, 11.5], "RPBE": [-1.31, 0.09, 11.9, 12.1, 12.3], "bonds_at_the_saddle": "Ni–C 2.59 Å", "log10_prefactor": 13.0}, {"step": "Ni(EtCp)* → Ni* + (EtCp)*", "note": "Its top is the highest of several saddles.", "rev-vdW-DF2": [0.25, 0.63, 6.3, 7.3, 8.1], "r²SCAN+rVV10": [0.35, 0.67, 5.9, 6.9, 7.7], "optB88-vdW": [0.36, 0.71, 5.4, 6.6, 7.4], "RPBE": [0.85, 1.39, -1.8, 0.6, 2.4], "bonds_at_the_saddle": "Ni–C 2.78 Å", "log10_prefactor": 12.9}, {"step": "(EtCp)* → cyclo[C(CHCH3)CHCHCHCH]* + H*", "rev-vdW-DF2": [-0.3, 0.35, 10.4, 10.8, 11.1], "r²SCAN+rVV10": [-0.27, 0.36, 10.3, 10.7, 11.0], "optB88-vdW": [-0.25, 0.43, 9.5, 10.1, 10.5], "RPBE": [0.04, 0.65, 7.2, 8.2, 8.8], "bonds_at_the_saddle": "C–H 1.45 Å", "log10_prefactor": 13.9}, {"step": "cyclo[C(CHCH3)CHCHCHCH]* → cyclo[C(CHCH2)CHCHCHCH]* + H*", "times": "2", "rev-vdW-DF2": [-0.19, 0.54, 8.6, 9.3, 9.9], "r²SCAN+rVV10": [0.45, 9.5, 10.1, 10.6], "optB88-vdW": [-0.06, 0.68, 7.0, 8.1, 8.8], "RPBE": [0.11, 0.76, 6.2, 7.4, 8.2], "bonds_at_the_saddle": "C–H 1.42 Å", "log10_prefactor": 14.1}, {"step": "cyclo[C(CHCH2)CHCHCHCH]* → cyclo[C(CHCH)CHCHCHCH]* + H*", "times": "2", "rev-vdW-DF2": [-0.01, 0.61, 7.6, 8.6, 9.3], "r²SCAN+rVV10": [-0.03, 0.65, 7.2, 8.2, 8.9], "optB88-vdW": [0.05, 0.68, 6.9, 8.0, 8.7], "RPBE": [0.09, 0.71, 6.6, 7.7, 8.5], "bonds_at_the_saddle": "C–H 1.73 Å", "log10_prefactor": 14.0}, {"step": "cyclo[C(CHCH)CHCHCHCH]* → cyclo[C(CHC)CHCHCHCH]* + H*", "times": "2", "rev-vdW-DF2": [-0.04, 0.58, 8.1, 9.0, 9.6], "r²SCAN+rVV10": [0.05, 0.62, 7.6, 8.6, 9.3], "optB88-vdW": [-0.01, 0.61, 7.7, 8.7, 9.4], "RPBE": [0.02, 0.64, 7.4, 8.4, 9.2], "bonds_at_the_saddle": "C–H 1.77 Å", "log10_prefactor": 14.1}, {"step": "cyclo[C(CHC)CHCHCHCH]* → CHCHCHCHCCHC*", "times": "2", "rev-vdW-DF2": [0.61, 0.86, 4.5, 6.0, 7.1], "r²SCAN+rVV10": [0.55, 0.95, 3.5, 5.2, 6.4], "optB88-vdW": [0.67, 0.94, 3.7, 5.4, 6.5], "RPBE": [0.71, 0.96, 3.5, 5.2, 6.4], "bonds_at_the_saddle": "C–C 2.02 Å", "log10_prefactor": 13.6}, {"step": "CHCHCHCHCCHC* → CCHCHCHCCHC* + H*", "times": "2", "rev-vdW-DF2": [-0.1, 0.5, 8.9, 9.7, 10.3], "r²SCAN+rVV10": [-0.09, 0.49, 8.9, 9.7, 10.3], "optB88-vdW": [-0.1, 0.52, 8.6, 9.5, 10.1], "RPBE": [-0.09, 0.53, 8.5, 9.4, 10.0], "bonds_at_the_saddle": "C–H 1.70 Å", "log10_prefactor": 14.1}, {"step": "CCHCHCHCCHC* → CCHCHCHC* + CHC*", "times": "2", "rev-vdW-DF2": [-0.25, 0.89, 4.8, 6.4, 7.5], "r²SCAN+rVV10": [-0.1, 1.02, 3.4, 5.2, 6.5], "optB88-vdW": [-0.3, 0.86, 5.1, 6.7, 7.7], "RPBE": [-0.55, 0.64, 7.4, 8.5, 9.3], "bonds_at_the_saddle": "C–C 1.98 Å", "log10_prefactor": 14.2}, {"step": "CHC* → C2* + H*", "times": "2/5", "rev-vdW-DF2": [0.51, 1.3, 1.0, 3.1, 4.7], "r²SCAN+rVV10": [0.42, 1.28, 1.2, 3.3, 4.8], "optB88-vdW": [0.53, 1.35, 0.4, 2.6, 4.2], "RPBE": [0.57, 1.35, 0.4, 2.7, 4.3], "bonds_at_the_saddle": "C–H 1.46 Å", "log10_prefactor": 14.5}, {"step": "C2* → 2 C*", "times": "2/5", "rev-vdW-DF2": [0.36, 1.46, -2.3, 0.4, 2.3], "r²SCAN+rVV10": [0.66, 1.79, -5.7, -2.5, -0.2], "optB88-vdW": [0.37, 1.49, -2.6, 0.1, 2.0], "RPBE": [0.51, 1.56, -3.3, -0.4, 1.6], "bonds_at_the_saddle": "C–C 2.00 Å", "log10_prefactor": 13.3}, {"step": "CHC* + C* → CCHC*", "times": "4/5", "rev-vdW-DF2": [-0.23, 1.04, 2.1, 4.0, 5.4], "r²SCAN+rVV10": [-0.21, 0.98, 2.7, 4.5, 5.8], "optB88-vdW": [-0.25, 1.03, 2.1, 4.1, 5.4], "RPBE": [-0.34, 0.99, 2.5, 4.4, 5.7], "bonds_at_the_saddle": "C–C 2.03 Å", "log10_prefactor": 13.1}, {"step": "CCHC* + CHC* → CCHCCHC*", "times": "4/5", "rev-vdW-DF2": [-0.48, 0.99, 2.5, 4.4, 5.7], "r²SCAN+rVV10": [-0.52, 1.02, 2.3, 4.2, 5.5], "optB88-vdW": [-0.52, 0.96, 2.9, 4.7, 6.0], "RPBE": [-0.51, 1.02, 2.2, 4.1, 5.5], "bonds_at_the_saddle": "C–C 2.15 Å", "log10_prefactor": 13.1}, {"step": "CCHCCHC* + H* → CCHCHCHC*", "times": "4/5", "rev-vdW-DF2": [-0.67, 0.56, 7.3, 8.4, 9.1], "r²SCAN+rVV10": [-0.57, 0.55, 7.4, 8.4, 9.2], "optB88-vdW": [-0.84, 0.58, 7.1, 8.2, 8.9], "RPBE": [-1.11, 0.56, 7.3, 8.3, 9.1], "bonds_at_the_saddle": "C–H 1.69 Å", "log10_prefactor": 13.3}, {"step": "2 H* → H2*, with no saddle by assumption", "times": "24/5", "note": "Many starts of H2* fell apart as they relaxed on the learned potential PET-MAD, so the simulation lets it split and rejoin with no saddle, beside any path that has one. DFT didn't test that.", "reaction_energy_eV": {"rev-vdW-DF2": 0.82, "r²SCAN+rVV10": 0.85, "optB88-vdW": 0.79, "RPBE": 0.76}}, {"step": "H2* → H2(g)", "times": "24/5", "rev-vdW-DF2": [0.26, 0.26, 11.8, 12.2, 12.4], "r²SCAN+rVV10": [0.35, 0.35, 10.9, 11.4, 11.7], "optB88-vdW": [0.2, 0.2, 12.5, 12.7, 12.9], "RPBE": [0.0, 0.0, 13.0, 13.1, 13.1], "log10_prefactor": 14.4}, {"step": "Ni* → Ni(s)", "reaction_energy_eV": {"rev-vdW-DF2": -1.17, "r²SCAN+rVV10": -1.26, "optB88-vdW": -1.11, "RPBE": -1.05}}]}, {"dose": "H2", "sum": "14/5 CCHCHCHC* + 49/5 H2(g) → 7 C2H4(g)", "steps": [{"step": "CCHCHCHC* → CCHCCHC* + H*", "times": "14/5", "rev-vdW-DF2": [0.67, 1.23, 1.3, 3.4, 4.8], "r²SCAN+rVV10": [0.57, 1.12, 2.5, 4.3, 5.6], "optB88-vdW": [0.84, 1.42, -0.7, 1.6, 3.3], "RPBE": [1.11, 1.68, -3.4, -0.6, 1.4], "bonds_at_the_saddle": "C–H 1.69 Å", "log10_prefactor": 14.2}, {"step": "CCHCCHC* → CCHC* + CHC*", "times": "14/5", "rev-vdW-DF2": [0.48, 1.47, -1.6, 1.1, 3.0], "r²SCAN+rVV10": [0.52, 1.54, -2.3, 0.5, 2.5], "optB88-vdW": [0.52, 1.48, -1.6, 1.1, 2.9], "RPBE": [0.51, 1.53, -2.2, 0.6, 2.6], "bonds_at_the_saddle": "C–C 2.15 Å", "log10_prefactor": 14.0}, {"step": "CCHC* → CHC* + C*", "times": "14/5", "rev-vdW-DF2": [0.23, 1.26, 0.3, 2.6, 4.2], "r²SCAN+rVV10": [0.21, 1.19, 1.1, 3.3, 4.8], "optB88-vdW": [0.25, 1.28, 0.1, 2.5, 4.1], "RPBE": [0.34, 1.33, -0.3, 2.1, 3.8], "bonds_at_the_saddle": "C–C 2.03 Å", "log10_prefactor": 13.8}, {"step": "H2(g) → H2*", "times": "49/5", "rev-vdW-DF2": [-0.26, 0.0, 5.8, 5.7, 5.7], "r²SCAN+rVV10": [-0.35, 0.0, 5.8, 5.7, 5.7], "optB88-vdW": [-0.2, 0.0, 5.8, 5.7, 5.7], "RPBE": [0.0, 0.0, 4.2, 4.4, 4.5]}, {"step": "H2* → 2 H*", "times": "49/5", "rev-vdW-DF2": [-0.82, 0.07, 13.0, 13.1, 13.1], "r²SCAN+rVV10": [-0.85, 0.07, 13.0, 13.1, 13.1], "optB88-vdW": [-0.79, 0.1, 12.8, 12.9, 12.9], "RPBE": [-0.76, 0.09, 12.9, 13.0, 13.0], "bonds_at_the_saddle": "H–H 1.13 Å", "log10_prefactor": 13.7}, {"step": "C* + H* → CH*", "times": "7/5", "rev-vdW-DF2": [-0.43, 0.87, 4.6, 6.2, 7.3], "r²SCAN+rVV10": [-0.42, 0.85, 4.8, 6.3, 7.5], "optB88-vdW": [-0.48, 0.88, 4.5, 6.1, 7.3], "RPBE": [-0.58, 0.85, 4.7, 6.3, 7.4], "bonds_at_the_saddle": "C–H 1.73 Å", "log10_prefactor": 13.8}, {"step": "CH* + C* → CHC*", "times": "7/5", "rev-vdW-DF2": [-0.44, 0.86, 4.0, 5.6, 6.8], "r²SCAN+rVV10": [-0.66, 0.85, 4.2, 5.8, 6.9], "optB88-vdW": [-0.42, 0.89, 3.8, 5.4, 6.6], "RPBE": [-0.5, 0.84, 4.2, 5.8, 6.9], "bonds_at_the_saddle": "C–C 1.96 Å", "log10_prefactor": 13.2}, {"step": "CHC* + H* → CH2C*", "times": "7", "rev-vdW-DF2": [0.03, 0.87, 3.9, 5.5, 6.7], "r²SCAN+rVV10": [0.11, 0.86, 4.0, 5.6, 6.7], "optB88-vdW": [-0.08, 0.89, 3.7, 5.4, 6.5], "RPBE": [-0.16, 0.84, 4.2, 5.8, 6.9], "bonds_at_the_saddle": "C–H 1.34 Å", "log10_prefactor": 13.2}, {"step": "CH2C* + H* → CH2CH*", "times": "7", "rev-vdW-DF2": [0.34, 0.65, 6.4, 7.6, 8.5], "r²SCAN+rVV10": [0.26, 0.61, 6.8, 8.0, 8.8], "optB88-vdW": [0.33, 0.66, 6.2, 7.5, 8.4], "RPBE": [0.3, 0.65, 6.4, 7.6, 8.5], "bonds_at_the_saddle": "C–H 1.67 Å", "log10_prefactor": 13.3}, {"step": "CH2CH* + H* → C2H4*", "times": "7", "rev-vdW-DF2": [-0.02, 0.58, 7.2, 8.3, 9.1], "r²SCAN+rVV10": [-0.04, 0.58, 7.2, 8.4, 9.1], "optB88-vdW": [-0.08, 0.58, 7.1, 8.3, 9.1], "RPBE": [-0.13, 0.57, 7.3, 8.4, 9.2], "bonds_at_the_saddle": "C–H 1.75 Å", "log10_prefactor": 13.4}, {"step": "C2H4* → C2H4(g)", "times": "7", "rev-vdW-DF2": [1.1, 1.1, 5.0, 7.0, 8.3], "r²SCAN+rVV10": [1.29, 1.29, 3.0, 5.3, 6.9], "optB88-vdW": [1.01, 1.01, 5.9, 7.8, 9.0], "RPBE": [0.24, 0.24, 13.0, 13.1, 13.1], "log10_prefactor": 16.7}]}]}, "competing_reactions": {"fastest_steps_of_each_reactant_and_ligand": {"Ni(EtCp)2*": [{"step": "Ni(EtCp)2* → Ni(cyclo[C(CHCH3)CHCHCHCH])(EtCp)* + H*", "values": "as above"}, {"step": "Ni(EtCp)2* + H* → Ni(EtCp)* + EtCpH*", "note": "Its top isn't a converged saddle, but is held where a learned potential's was.", "rev-vdW-DF2": [-1.13, 9.0, 9.7, 10.2], "r²SCAN+rVV10": [-1.09, 0.27, 10.2, 10.7, 11.0], "optB88-vdW": [-1.18, 0.39, 8.9, 9.6, 10.1], "RPBE": [-0.79, 0.63, 6.4, 7.5, 8.3], "log10_prefactor": 13.1}, {"step": "Ni(EtCp)2* → Ni(EtCp)* + (EtCp)*", "note": "Its top isn't a converged saddle, but is held where a learned potential's was.", "rev-vdW-DF2": [-1.78, 0.51, 7.3, 8.1, 8.7], "r²SCAN+rVV10": [-1.74, 0.47, 7.8, 8.5, 9.0], "optB88-vdW": [-1.75, 0.6, 6.3, 7.3, 8.0], "RPBE": [-1.42, 1.02, 1.9, 3.7, 4.9], "log10_prefactor": 12.6}, {"step": "Ni(EtCp)2* → Ni(EtCp)2(g)", "rev-vdW-DF2": [2.01, 2.01, -2.1, 1.6, 4.1], "r²SCAN+rVV10": [1.93, 1.93, -1.3, 2.2, 4.7], "optB88-vdW": [2.01, 2.01, -2.2, 1.5, 4.1], "RPBE": [-0.13, 0.0, 13.0, 13.1, 13.1], "log10_prefactor": 19.2}], "HI*": [{"step": "HI* → H* + I*, with no saddle by assumption", "note": "Many starts of HI* fell apart as they relaxed on the learned potential PET-MAD, so the simulation lets it split and rejoin with no saddle, beside any path that has one. DFT didn't test that.", "reaction_energy_eV": {"rev-vdW-DF2": -1.99, "r²SCAN+rVV10": -2.26, "optB88-vdW": -1.96, "RPBE": -1.89}}, {"step": "HI* → HI(g)", "rev-vdW-DF2": [0.61, 0.61, 8.7, 9.7, 10.4], "r²SCAN+rVV10": [0.66, 0.66, 8.1, 9.2, 10.0], "optB88-vdW": [0.59, 0.59, 8.9, 9.8, 10.5], "RPBE": [-0.05, 0.0, 13.0, 13.1, 13.1], "log10_prefactor": 15.0}], "H2*": [{"step": "H2* → 2 H*", "values": "as above"}, {"step": "H2* → H2(g)", "values": "as above"}], "(EtCp)*": [{"step": "(EtCp)* → cyclo[C(CHCH3)CHCHCHCH]* + H*", "values": "as above"}]}, "the_precursor_alone": {"about": "One dose and purge of the precursor on the clean face at 400 °C, in rev-vdW-DF2's simulation.", "gases_given_off_less_taken_up_per_nm2": {"H2(g)": 8.6, "Ni(EtCp)2(g)": -1.8}, "left_on_each_nm2": {"CCHCHCHC*": 4.9, "CCHCCHC*": 0.082}, "one_of_its_routes": "Ni(EtCp)2(g) → Ni(s) + 14/5 CCHCHCHC* + 24/5 H2(g)", "steps": [{"step": "Ni(EtCp)2(g) → Ni(EtCp)2*", "values": "as above"}, {"step": "Ni(EtCp)2* → Ni(cyclo[C(CHCH3)CHCHCHCH])(EtCp)* + H*", "values": "as above"}, {"step": "Ni(cyclo[C(CHCH3)CHCHCHCH])(EtCp)* → Ni(EtCp)* + cyclo[C(CHCH3)CHCHCHCH]*", "values": "as above"}, {"step": "Ni(EtCp)* → Ni* + (EtCp)*", "values": "as above"}, {"step": "(EtCp)* → cyclo[C(CHCH3)CHCHCHCH]* + H*", "values": "as above"}, {"step": "cyclo[C(CHCH3)CHCHCHCH]* → cyclo[C(CHCH2)CHCHCHCH]* + H*", "times": "2", "values": "as above"}, {"step": "cyclo[C(CHCH2)CHCHCHCH]* → cyclo[C(CHCH)CHCHCHCH]* + H*", "times": "2", "values": "as above"}, {"step": "cyclo[C(CHCH)CHCHCHCH]* → cyclo[C(CHC)CHCHCHCH]* + H*", "times": "2", "values": "as above"}, {"step": "cyclo[C(CHC)CHCHCHCH]* → CHCHCHCHCCHC*", "times": "2", "values": "as above"}, {"step": "CHCHCHCHCCHC* → CCHCHCHCCHC* + H*", "times": "2", "values": "as above"}, {"step": "CCHCHCHCCHC* → CCHCHCHC* + CHC*", "times": "2", "values": "as above"}, {"step": "CHC* → CH* + C*", "times": "2/5", "rev-vdW-DF2": [0.44, 1.3, -0.6, 1.7, 3.4], "r²SCAN+rVV10": [0.66, 1.51, -2.8, -0.1, 1.8], "optB88-vdW": [0.42, 1.31, -0.7, 1.6, 3.3], "RPBE": [0.5, 1.35, -1.1, 1.3, 3.1], "bonds_at_the_saddle": "C–C 1.96 Å", "log10_prefactor": 13.2}, {"step": "CH* → C* + H*", "times": "2/5", "rev-vdW-DF2": [0.43, 1.3, 0.7, 3.0, 4.5], "r²SCAN+rVV10": [0.42, 1.27, 1.0, 3.2, 4.7], "optB88-vdW": [0.48, 1.36, 0.1, 2.5, 4.1], "RPBE": [0.58, 1.43, -0.7, 1.8, 3.5], "bonds_at_the_saddle": "C–H 1.73 Å", "log10_prefactor": 14.4}, {"step": "CHC* + C* → CCHC*", "times": "4/5", "values": "as above"}, {"step": "CCHC* + CHC* → CCHCCHC*", "times": "4/5", "values": "as above"}, {"step": "CCHCCHC* + H* → CCHCHCHC*", "times": "4/5", "values": "as above"}, {"step": "2 H* → H2*, with no saddle by assumption", "times": "24/5", "values": "as above"}, {"step": "H2* → H2(g)", "times": "24/5", "values": "as above"}, {"step": "Ni* → Ni(s)", "values": "as above"}]}, "by_thermodynamics": {"about": "Each reactant's most favourable overall reaction by itself or with the film, whatever its rate, among the calculated solids and this network's gases, by rev-vdW-DF2's free energy at 300 °C.", "Ni(EtCp)2": {"reaction": "Ni(EtCp)2(g) → Ni(s) + 19/2 C(s) + 9/2 CH4(g)", "electronic energy, and free energy at 200, 300 and 400 °C with each gas at 1 bar, in eV": {"rev-vdW-DF2": [-5.77, -7.82, -8.19, -8.54], "r²SCAN+rVV10": [-5.61, -7.66, -8.03, -8.39], "optB88-vdW": [-5.9, -7.95, -8.33, -8.68], "RPBE": [-4.84, -6.89, -7.26, -7.62]}, "agreement": "The functionals agree on the sign at 300 °C, where they differ by up to 1.07 eV, or 13% of its mean size."}, "HI": {"reaction": "1/2 Ni(s) + HI(g) → 1/2 NiI2(s) + 1/2 H2(g)", "electronic energy, and free energy at 200, 300 and 400 °C with each gas at 1 bar, in eV": {"rev-vdW-DF2": [-0.57, -0.11, -0.03, 0.06], "r²SCAN+rVV10": [-0.88, -0.43, -0.34, -0.26], "optB88-vdW": [-0.7, -0.25, -0.16, -0.08], "RPBE": [-0.14, 0.31, 0.4, 0.48]}, "agreement": "The functionals disagree on the sign at 300 °C, where they differ by up to 0.74 eV, or 318% of its mean size."}, "H2": "none"}, "decomposition_in_the_gas": {"method": "Single points in Gaussian bases in our DFT code, on PBE0-D3(BJ) structures, for the single steps that a search with the learned potential OrbMol-v2 found likeliest. Saddles have transition-state theory's rates, and bonds that break without one a ceiling, from rejoining at every collision. The rates are for 10 Pa of the vapour in 100 Pa of N2, and are forward ones alone, so less is lost where the products rejoin. Surfaces, chains and routes of several steps aren't counted, and can be far faster. Against 5 measured rates of silanes' and aluminium alkyls' eliminations at high pressure, the rates were off by a mean factor of 18.1 in ωB97M-V, 19.8 in PBE0-D3(BJ) and 86.0 in r²SCAN-D4. As free-energy barriers, in ωB97M-V, 8 differences between them of over 0.2 eV (0.68 on average) were 29% off, and 100% had the right sign. So ωB97M-V missed our pass mark (tenfold, with differences under 50% off and 85% right in sign). No transition metal's rate was checked, nor the slowing at low pressure. These rates aren't in the simulation.", "Ni(EtCp)2": {"fastest_at_400_°C": "Ni(EtCp)2 → NiH(EtCp) + cyclo[C(CHCH3)CHCHCHCH]", "log10 of a ceiling on the calculated channels' forward rate per second at 200, 300 and 400 °C": {"ωB97M-V": [-12.8, -8.1, -4.6], "PBE0-D3(BJ)": [-11.4, -7.0, -3.7], "r²SCAN-D4": [-8.5, -4.0, -0.8], "ωB97M(2)": [-11.2, -6.0, -2.4]}}, "HI": {"fastest_at_400_°C": "HI → H + I", "log10 of a ceiling on the calculated channels' forward rate per second at 200, 300 and 400 °C": {"ωB97M-V": [-24.1, -18.8, -15.0], "PBE0-D3(BJ)": [-24.3, -18.9, -15.1], "r²SCAN-D4": [-24.6, -19.2, -15.3], "ωB97M(2)": [-24.9, -19.4, -15.6], "CCSD(T)": [-25.1, -19.6, -15.7]}}, "H2": {"fastest_at_400_°C": "H2 → 2 H", "log10 of a ceiling on the calculated channels' forward rate per second at 200, 300 and 400 °C": {"ωB97M-V": [-39.8, -31.6, -25.8], "PBE0-D3(BJ)": [-38.0, -30.1, -24.5], "r²SCAN-D4": [-39.4, -31.3, -25.6], "ωB97M(2)": [-39.8, -31.6, -25.8], "CCSD(T)": [-40.2, -31.9, -26.1]}}}}, "simulated_growth": {"about": "Simulated every 25 °C. Growth is the metal's atoms a nm² in the last cycle, and counts from 0.15. It's unlimited, as in chemical vapour deposition, if it's over 30 or if a dose of the precursor by itself still deposits over a quarter as much after 200 to 1,900 s of it, on the shared steps, which lack any traps or routes that this cycle's add. That deposit may then still be changing, by tenfold or more. What one reactant deposits otherwise is named at about that share, and etching is a net loss of the metal. Such rates assume an endless supply of gas. Self-limited growth needn't be saturated, since the cycle may clear the residues that stop a reactant by itself. A window is where growth is self-limited, the metal's share of the deposit is within 9 at.% of the film's, the precursor doesn't go on depositing with its residues, and no foreign solid is named. One is named only if it's favoured at the end of every dose (in unlimited growth, of the precursor's), among the elements and the incomplete set of compounds, nearly all binary, that were calculated. The face also has to hold over one atom a nm² of each of its foreign elements, even if only in whole ligands, so a solid may be favoured within a window too. Of several, the one that gains most for each of its atoms is named, though another may be more stable. All four functionals put every checked deposition from a halide, a carbonyl or RuO4 too far uphill, by about half of its enthalpy's mean size, so a lack of growth, or etching, may be false even where they agree.", "doubt": "The precursor's carbon has no sink in the model's main runs, so any that stays shuts the face, and limits the growth by assumption. A lack of deposition by the precursor alone, or a window's upper end, is therefore no sign that it's stable. In the other limit, if its carbon can also become graphite with no barrier, which may be too easy, the precursor alone first goes on depositing at 350 °C in rev-vdW-DF2. Only bare C atoms and chains become graphite, so any other fragments can jam the face, and delay that by over 100 K. At 350 °C in r²SCAN+rVV10 the cycles don't settle, but swing, and their mean is given. Such swings need the model's uniform layer, and may not be real.", "rev-vdW-DF2": {"outcomes": {"50 °C": "no growth of Ni", "75 to 125 °C": "no growth of Ni, with solid C favoured", "150 to 250 °C": "no growth of Ni", "275 to 300 °C": "no growth of Ni, with solid C favoured", "325 °C": "etching", "350 to 400 °C": "etching, with solid C favoured", "425 to 650 °C": "etching"}, "°C": [100, 150, 200, 250, 300, 350, 400], "Ni in a cycle": [0, 0, 0, -0.0094, -0.11, -0.62, -1.7], "Ni from the precursor alone, with no sink for its carbon": [0, 0, 0, 0, 0, 0, 0], "Ni from the precursor alone, if its residues can form solids, and its carbon graphite, with no barrier": [0, 0, 0, 0, 0, 2.5, 3.4], "where_the_layer_swings_from_cycle_to_cycle_so_that_the_last_ones'_mean_is_given": "350 °C", "C left in broken ligands by its first dose": [21, 21, 20, 25, 25, 25, 25], "at_300_°C_where_the_cycles_give_no_growth": {"left_on_each_nm2": {"CCHCHCHC*": 5.0, "I*": 4.7}}}, "r²SCAN+rVV10": {"outcomes": {"50 °C": "no growth of Ni, with solid NiI2 favoured", "75 to 325 °C": "no growth of Ni", "350 °C": "no growth of Ni, with solid C favoured", "375 to 400 °C": "etching, with solid C favoured", "425 to 650 °C": "etching"}, "°C": [100, 150, 200, 250, 300, 350, 400], "Ni in a cycle": [0, 0, 0, 0, -0.0053, -0.13, -2.5], "Ni from the precursor alone, with no sink for its carbon": [0, 0, 0, 0, 0, 0, 0], "Ni from the precursor alone, if its residues can form solids, and its carbon graphite, with no barrier": [0, 0, 0, 0, 0, 2.5, 4.6], "where_the_layer_swings_from_cycle_to_cycle_so_that_the_last_ones'_mean_is_given": "350 °C", "C left in broken ligands by its first dose": [21, 21, 21, 25, 25, 25, 24], "at_350_°C_where_the_cycles_give_no_growth": {"left_on_each_nm2": {"I*": 4.7, "CCHCHCHC*": 4.6, "CCHCCHC*": 0.24, "C2*": 0.05}}}, "optB88-vdW": {"outcomes": {"50 °C": "no growth of Ni", "75 to 125 °C": "no growth of Ni, with solid C favoured", "150 to 250 °C": "no growth of Ni", "275 to 300 °C": "etching, with solid C favoured", "325 °C": "etching", "350 to 425 °C": "etching, with solid C favoured", "450 to 650 °C": "etching"}, "°C": [100, 150, 200, 250, 300, 350, 400], "Ni in a cycle": [0, 0, 0, -0.058, -0.68, -3.5, -13], "Ni from the precursor alone, with no sink for its carbon": [0, 0, 0, 0, 0, 0, 0], "Ni from the precursor alone, if its residues can form solids, and its carbon graphite, with no barrier": [0, 0, 0, 0, 0, 2.5, 2.8], "where_the_layer_swings_from_cycle_to_cycle_so_that_the_last_ones'_mean_is_given": "375 °C", "C left in broken ligands by its first dose": [21, 20, 19, 25, 25, 25, 25], "at_250_°C_where_the_cycles_give_no_growth": {"left_on_each_nm2": {"CCHCHCHC*": 5.0, "I*": 4.8}}}, "RPBE": {"outcomes": {"50 to 150 °C": "no growth of Ni", "175 to 650 °C": "etching"}, "°C": [100, 150, 200, 250, 300, 350, 400], "Ni in a cycle": [0, -0.036, -2.1, -47, -350, -1000, -2100], "Ni from the precursor alone, with no sink for its carbon": [0, 0, 0, 0, 0, 0, 0], "Ni from the precursor alone, if its residues can form solids, and its carbon graphite, with no barrier": [0, 0, 0, 0, 0, 0, 0], "C left in broken ligands by its first dose": [0, 0, 0, 0, 0, 0, 0], "at_150_°C_where_the_cycles_give_no_growth": {"left_on_each_nm2": {"I*": 4.7}}}, "rev-vdW-DF2, if every adsorbate crowds every other": {"50 to 100 °C": "no growth of Ni", "125 °C": "no growth of Ni, with solid C favoured", "150 °C": "no growth of Ni", "175 °C": "no growth of Ni, with solid C favoured", "200 to 225 °C": "no growth of Ni", "250 to 400 °C": "no growth of Ni, with solid C favoured", "425 to 450 °C": "self-limited growth", "475 to 650 °C": "etching"}, "rev-vdW-DF2, if a metal atom can join or leave the film with one halogen, as at a kink": {"50 °C": "no growth of Ni", "75 to 125 °C": "no growth of Ni, with solid C favoured", "150 to 250 °C": "no growth of Ni", "275 to 300 °C": "no growth of Ni, with solid C favoured", "325 °C": "etching", "350 to 400 °C": "etching, with solid C favoured", "425 to 650 °C": "etching"}}, "one_simulated_cycle": {"about": "Cycle 3 of rev-vdW-DF2's simulation at 400 °C, on each nm². Only the largest amounts are given.", "doses": [{"dose": "Ni(EtCp)2", "gases_given_off_less_taken_up": {"H2(g)": 2.9, "Ni(EtCp)2(g)": -0.95}, "left_after_its_purge": {"CCHCHCHC*": 4.9, "I*": 4.7, "CCHCCHC*": 0.082}}, {"dose": "HI", "gases_given_off_less_taken_up": {"HI(g)": -120000, "H2(g)": 62000, "I2(g)": 62000, "I(g)": 25, "NiI2(g)": 2.6}, "left_after_its_purge": {"CCHCHCHC*": 4.9, "I*": 4.8, "CCHCCHC*": 0.082}}, {"dose": "H2", "gases_given_off_less_taken_up": {"H2(g)": -14, "CH4(g)": 6.0, "C2H4(g)": 3.6, "HI(g)": 0.043}, "left_after_its_purge": {"I*": 4.7, "C2*": 2.0, "CCHCCHC*": 0.71, "CCHCHCHC*": 0.64, "C*": 0.12, "CCHC(CHC)CHC*": 0.072}}]}, "simulated_window_up_to_400_°C": {"rev-vdW-DF2": "none", "r²SCAN+rVV10": "none", "optB88-vdW": "none", "RPBE": "none", "agreement": "No functional has one.", "rev-vdW-DF2, if every adsorbate crowds every other": "none", "rev-vdW-DF2, if a metal atom can join or leave the film with one halogen, as at a kink": "none"}}